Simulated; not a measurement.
{"series": "Wet etching by water, with no further water molecules: Si–NHSiH₃, with OH or F on the centre", "what_changes": "the number of F groups on the centre", "about": "These values are gathered from the members' own records, and the series may have further members that aren't given here. A pair of members is compared in the methods that have both. The methods disagree on it if two put it in opposite orders, each by more than any stated margin, and it's otherwise too close to tell if one is within that margin. Signs are counted likewise. A percentage is null where the mean size is within the margin. Agreement between methods doesn't show that they're right.", "quantities": [{"quantity": "the free-energy barrier at 25 °C, in kJ/mol, as the largest rise from the separate reactants, their complex or an intermediate", "methods_and_checks": ["Each cluster is a free molecule, whose name gives the bond that breaks after a dash, or as atoms 1 and 2 of its SMILES, and one step's rate isn't a film's etch rate. The functionals' values are def2-TZVPD single points by PySCF 2.15.1, in SMD water unless another continuum is named, on B3LYP-D4's structures, which a learned potential proposed, and with B3LYP-D4's vibrations. Any CCSD(T) is Psi4 1.11's DLPNO, with MP2's correction to the basis limit and ωB97M-V's solvation. The separate reactants are the cluster alone, and the etchant with its waters, each at 1 mol/L but for water, which is pure. Every method's barrier is along the path whose top is the lowest found by ωB97M-V, though it may start from a minimum beside that path, and every method's highest free energy is on that same path, which needn't be the lowest by the other methods. These calculations missed their check against measurements. ωB97M-V's barriers are 13 kJ/mol (17%) off on average for molecules in water, and order 49 of 53 clearly different pairs rightly, but its differences are about as far off as the measured ones are large. Against films' etch rates it's 27 kJ/mol (30%) off for Si, Ge and their compounds, and 44 (54%) too low for metals' oxides. It orders only 24 of 35 clear pairs of films rightly, and wrongly makes nitride faster than silica in dilute HF, and Ge slower than Si in H₂O₂."], "members": [{"member": "Si(OH)₃–NHSiH₃", "note": "Direct.", "ωB97M-V": 123.5, "PBE0-D3(BJ)": 128.6, "r²SCAN-D4": 121.1, "LC-ωPBE-D3(BJ)": 131.6, "CCSD(T)": 131.4, "ωB97M-V in C-PCM": 139.7}, {"member": "SiF₃–NHSiH₃", "note": "Associative.", "ωB97M-V": 105.2, "PBE0-D3(BJ)": 98.0, "r²SCAN-D4": 93.0, "LC-ωPBE-D3(BJ)": 101.5, "CCSD(T)": 116.0, "ωB97M-V in C-PCM": 103.8}], "agreement": {"margin": 4.0, "all methods": {"on_each_member's_sign": {"agree": 2, "disagree": 0}, "on_each_pair's_order": {"agree": 1, "disagree": 0}}, "PBE0-D3(BJ) against ωB97M-V": {"on_each_member's_sign": {"agree": 2, "disagree": 0}, "on_each_pair's_order": {"agree": 1, "disagree": 0}, "mean_difference": -1.05, "mean_absolute_difference_as_percent_of_the_mean_size": 5.4, "mean_absolute_difference_in_changes_between_members_as_percent_of_their_mean_size": 67.2}, "r²SCAN-D4 against ωB97M-V": {"on_each_member's_sign": {"agree": 2, "disagree": 0}, "on_each_pair's_order": {"agree": 1, "disagree": 0}, "mean_difference": -7.3, "mean_absolute_difference_as_percent_of_the_mean_size": 6.4, "mean_absolute_difference_in_changes_between_members_as_percent_of_their_mean_size": 53.6}, "LC-ωPBE-D3(BJ) against ωB97M-V": {"on_each_member's_sign": {"agree": 2, "disagree": 0}, "on_each_pair's_order": {"agree": 1, "disagree": 0}, "mean_difference": 2.2, "mean_absolute_difference_as_percent_of_the_mean_size": 5.2, "mean_absolute_difference_in_changes_between_members_as_percent_of_their_mean_size": 64.5}, "CCSD(T) against ωB97M-V": {"on_each_member's_sign": {"agree": 2, "disagree": 0}, "on_each_pair's_order": {"agree": 1, "disagree": 0}, "mean_difference": 9.35, "mean_absolute_difference_as_percent_of_the_mean_size": 8.2, "mean_absolute_difference_in_changes_between_members_as_percent_of_their_mean_size": 15.8}, "ωB97M-V in C-PCM against ωB97M-V": {"on_each_member's_sign": {"agree": 2, "disagree": 0}, "on_each_pair's_order": {"agree": 1, "disagree": 0}, "mean_difference": 7.4, "mean_absolute_difference_as_percent_of_the_mean_size": 7.7, "mean_absolute_difference_in_changes_between_members_as_percent_of_their_mean_size": 96.2}}}, {"quantity": "the path's highest free energy above the separate reactants at 25 °C, in kJ/mol", "methods_and_checks": ["Each cluster is a free molecule, whose name gives the bond that breaks after a dash, or as atoms 1 and 2 of its SMILES, and one step's rate isn't a film's etch rate. The functionals' values are def2-TZVPD single points by PySCF 2.15.1, in SMD water unless another continuum is named, on B3LYP-D4's structures, which a learned potential proposed, and with B3LYP-D4's vibrations. Any CCSD(T) is Psi4 1.11's DLPNO, with MP2's correction to the basis limit and ωB97M-V's solvation. The separate reactants are the cluster alone, and the etchant with its waters, each at 1 mol/L but for water, which is pure. Every method's barrier is along the path whose top is the lowest found by ωB97M-V, though it may start from a minimum beside that path, and every method's highest free energy is on that same path, which needn't be the lowest by the other methods. These calculations missed their check against measurements. ωB97M-V's barriers are 13 kJ/mol (17%) off on average for molecules in water, and order 49 of 53 clearly different pairs rightly, but its differences are about as far off as the measured ones are large. Against films' etch rates it's 27 kJ/mol (30%) off for Si, Ge and their compounds, and 44 (54%) too low for metals' oxides. It orders only 24 of 35 clear pairs of films rightly, and wrongly makes nitride faster than silica in dilute HF, and Ge slower than Si in H₂O₂."], "members": [{"member": "Si(OH)₃–NHSiH₃", "ωB97M-V": 123.5, "PBE0-D3(BJ)": 128.6, "r²SCAN-D4": 121.1, "LC-ωPBE-D3(BJ)": 131.6, "CCSD(T)": 131.4, "ωB97M-V in C-PCM": 139.7}, {"member": "SiF₃–NHSiH₃", "ωB97M-V": 105.2, "PBE0-D3(BJ)": 98.0, "r²SCAN-D4": 93.0, "LC-ωPBE-D3(BJ)": 101.5, "CCSD(T)": 116.0, "ωB97M-V in C-PCM": 103.8}], "agreement": {"margin": 4.0, "all methods": {"on_each_member's_sign": {"agree": 2, "disagree": 0}, "on_each_pair's_order": {"agree": 1, "disagree": 0}}, "PBE0-D3(BJ) against ωB97M-V": {"on_each_member's_sign": {"agree": 2, "disagree": 0}, "on_each_pair's_order": {"agree": 1, "disagree": 0}, "mean_difference": -1.05, "mean_absolute_difference_as_percent_of_the_mean_size": 5.4, "mean_absolute_difference_in_changes_between_members_as_percent_of_their_mean_size": 67.2}, "r²SCAN-D4 against ωB97M-V": {"on_each_member's_sign": {"agree": 2, "disagree": 0}, "on_each_pair's_order": {"agree": 1, "disagree": 0}, "mean_difference": -7.3, "mean_absolute_difference_as_percent_of_the_mean_size": 6.4, "mean_absolute_difference_in_changes_between_members_as_percent_of_their_mean_size": 53.6}, "LC-ωPBE-D3(BJ) against ωB97M-V": {"on_each_member's_sign": {"agree": 2, "disagree": 0}, "on_each_pair's_order": {"agree": 1, "disagree": 0}, "mean_difference": 2.2, "mean_absolute_difference_as_percent_of_the_mean_size": 5.2, "mean_absolute_difference_in_changes_between_members_as_percent_of_their_mean_size": 64.5}, "CCSD(T) against ωB97M-V": {"on_each_member's_sign": {"agree": 2, "disagree": 0}, "on_each_pair's_order": {"agree": 1, "disagree": 0}, "mean_difference": 9.35, "mean_absolute_difference_as_percent_of_the_mean_size": 8.2, "mean_absolute_difference_in_changes_between_members_as_percent_of_their_mean_size": 15.8}, "ωB97M-V in C-PCM against ωB97M-V": {"on_each_member's_sign": {"agree": 2, "disagree": 0}, "on_each_pair's_order": {"agree": 1, "disagree": 0}, "mean_difference": 7.4, "mean_absolute_difference_as_percent_of_the_mean_size": 7.7, "mean_absolute_difference_in_changes_between_members_as_percent_of_their_mean_size": 96.2}}}, {"quantity": "the free energy of the whole reaction with the neutral reagent, between separate molecules with no explicit water at 25 °C, in kJ/mol", "methods_and_checks": ["Each cluster is a free molecule, whose name gives the bond that breaks after a dash, or as atoms 1 and 2 of its SMILES, and one step's rate isn't a film's etch rate. The functionals' values are def2-TZVPD single points by PySCF 2.15.1, in SMD water unless another continuum is named, on B3LYP-D4's structures, which a learned potential proposed, and with B3LYP-D4's vibrations. Any CCSD(T) is Psi4 1.11's DLPNO, with MP2's correction to the basis limit and ωB97M-V's solvation. The separate reactants are the cluster alone, and the etchant with its waters, each at 1 mol/L but for water, which is pure.", "Against eight measured equilibria, ωB97M-V's net reactions are 28 kJ/mol (109%) too favourable for the four in which HF replaces a borate's OH, and 6 (47%) off on average for the rest."], "members": [{"member": "Si(OH)₃–NHSiH₃", "ωB97M-V": -37.4, "PBE0-D3(BJ)": -35.2, "r²SCAN-D4": -40.4, "LC-ωPBE-D3(BJ)": -33.6, "CCSD(T)": -36.3, "ωB97M-V in C-PCM": -41.5}, {"member": "SiF₃–NHSiH₃", "ωB97M-V": -30.4, "PBE0-D3(BJ)": -28.5, "r²SCAN-D4": -34.3, "LC-ωPBE-D3(BJ)": -26.5, "CCSD(T)": -30.7, "ωB97M-V in C-PCM": -35.9}], "agreement": {"margin": 4.0, "all methods": {"on_each_member's_sign": {"agree": 2, "disagree": 0}, "on_each_pair's_order": {"agree": 1, "disagree": 0}}, "PBE0-D3(BJ) against ωB97M-V": {"on_each_member's_sign": {"agree": 2, "disagree": 0}, "on_each_pair's_order": {"agree": 1, "disagree": 0}, "mean_difference": 2.05, "mean_absolute_difference_as_percent_of_the_mean_size": 6.0, "mean_absolute_difference_in_changes_between_members_as_percent_of_their_mean_size": 4.3}, "r²SCAN-D4 against ωB97M-V": {"on_each_member's_sign": {"agree": 2, "disagree": 0}, "on_each_pair's_order": {"agree": 1, "disagree": 0}, "mean_difference": -3.45, "mean_absolute_difference_as_percent_of_the_mean_size": 10.2, "mean_absolute_difference_in_changes_between_members_as_percent_of_their_mean_size": 12.9}, "LC-ωPBE-D3(BJ) against ωB97M-V": {"on_each_member's_sign": {"agree": 2, "disagree": 0}, "on_each_pair's_order": {"agree": 1, "disagree": 0}, "mean_difference": 3.85, "mean_absolute_difference_as_percent_of_the_mean_size": 11.4, "mean_absolute_difference_in_changes_between_members_as_percent_of_their_mean_size": 1.4}, "CCSD(T) against ωB97M-V": {"on_each_member's_sign": {"agree": 2, "disagree": 0}, "on_each_pair's_order": {"agree": 1, "disagree": 0}, "mean_difference": 0.4, "mean_absolute_difference_as_percent_of_the_mean_size": 2.1, "mean_absolute_difference_in_changes_between_members_as_percent_of_their_mean_size": 20.0}, "ωB97M-V in C-PCM against ωB97M-V": {"on_each_member's_sign": {"agree": 2, "disagree": 0}, "on_each_pair's_order": {"agree": 1, "disagree": 0}, "mean_difference": -4.8, "mean_absolute_difference_as_percent_of_the_mean_size": 14.2, "mean_absolute_difference_in_changes_between_members_as_percent_of_their_mean_size": 20.0}}}]}